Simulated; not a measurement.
{"formula": "CaMnSi2O6", "space_group": "C2/c", "property": "electric field gradients and quadrupole couplings", "method": {"name": "r²SCAN+U (U = 1.7 eV on Mn)", "program": "dft", "known_error": "In our tests on 74 crystals, none a known magnet or with a U, 83 quadrupole couplings lay typically 10% from the measured ones, but small ones can be far off, and in four salts with nearly degenerate d orbitals Fe's Mössbauer splittings were mostly 1.6 to 3 times too large."}, "notes": ["The gradients are for atoms at rest. Vzz is the tensor's principal value of largest size. A coupling is the size of eQVzz/h, for the isotope's tabulated quadrupole moment Q (Stone, IAEA, INDC(NDS)-0833, 2021). A site's number counts its element's sites in the structure's order.", "The gradients are those of the magnetic state, whose order, uneven filling of the orbitals or slight distortion can give a site a gradient or an asymmetry that the structure's symmetry forbids. Where it makes a site's atoms differ, the largest is given. An NQR line leaves out the hyperfine field of that order, which would split it.", "The remaining notes are on the crystal's structure and ground state.", "In our tests on oxides of divalent Mn or Ni, the gap in r²SCAN with a U was mostly too narrow, by up to 1.8 eV.", "r²SCAN+U can choose the wrong magnetic order, or give one to a crystal that really has none."], "caution": "Some of these results are doubtful; see the notes after them.", "values": {"sites": {"Ca": {"Vzz_1e21_V_per_m2": -4.32, "asymmetry": 0.91, "isotope": "43Ca", "quadrupole_coupling_size_MHz": 4.27, "highest_NQR_line_MHz": 0.833}, "Mn": {"Vzz_1e21_V_per_m2": 1.47, "asymmetry": 0.14, "Vzz_axis": "at 53° to its shortest bond (to O)", "isotope": "55Mn", "quadrupole_coupling_size_MHz": 11.7, "highest_NQR_line_MHz": 3.5}, "Si": {"Vzz_1e21_V_per_m2": -4.56, "asymmetry": 0.49}, "O1": {"Vzz_1e21_V_per_m2": 4.83, "asymmetry": 0.34, "isotope": "17O", "quadrupole_coupling_size_MHz": 2.99, "highest_NQR_line_MHz": 0.879}, "O2": {"Vzz_1e21_V_per_m2": 5.3, "asymmetry": 0.01, "isotope": "17O", "quadrupole_coupling_size_MHz": 3.28, "highest_NQR_line_MHz": 0.984}, "O3": {"Vzz_1e21_V_per_m2": 7.97, "asymmetry": 0.21, "isotope": "17O", "quadrupole_coupling_size_MHz": 4.93, "highest_NQR_line_MHz": 1.47}}}, "structure": {"cell": {"a": 9.952, "b": 9.127, "c": 5.287, "beta": 105.08}, "sites": [["Ca", "4e", 0, 0.1987, 0.25], ["Mn", "4e", 0, 0.5951, 0.25], ["Si", "8f", 0.2125, 0.092, 0.7619], ["O", "8f", 0.1206, 0.4067, 0.1548], ["O", "8f", 0.1367, 0.2434, 0.6703], ["O", "8f", 0.1519, 0.0191, 0.0012]], "relaxed_in": "r²SCAN+U (U = 1.7 eV on Mn)", "starting_structure": "a measured one from the Crystallography Open Database"}, "ground_state": {"method": "r²SCAN+U", "program": "dft", "energy_above_hull_meV_per_atom": 0, "magnetic_order": "antiferromagnetic"}, "notes_on_the_results": {"notes": ["By Löwdin's projections, Mn's d orbitals hold 5.22 electrons, and dxy + dx²−y² − (dxz + dyz)/2 − dz² is +0.01, with z along the axis of Vzz. These counts move charge from anions to cations, so they compare only between sites with like neighbours, and to about 0.03 electron. A positive imbalance makes Vzz more positive, but uneven p orbitals, which aren't counted, often outweigh it.", "Where the asymmetry is near 1, Vzz's sign and axis say little."]}, "run_times": {"this_property": ["r²SCAN+U single point with electric field gradients (20 atoms, 180 k-points, spin-polarised): 23 s on 16 vCPUs (AMD EPYC).", "r²SCAN+U single point (20 atoms, 180 k-points, spin-polarised): 50 s on 16 vCPUs (AMD EPYC).", "Together these used 19 vCPU-minutes."]}}